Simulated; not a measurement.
{"formula": "SrAs2", "space_group": "Pnma", "property": "relaxed structure and formation energy", "method": {"name": "r²SCAN+rVV10", "program": "dft"}, "notes": ["The hull is built from a list of measured and predicted phases of these elements, in the same method. Most of those were relaxed by a learned potential and then loosely by DFT, which in a few left the potential's cell as it was.", "The states at the Fermi level are averaged over about 0.1 eV.", "A label such as As1 counts that element's sites, in the structure's order.", "The formation energy is relative to fcc Sr (ferromagnetic in r²SCAN+rVV10, unlike the real metal; the moments lower that metal by about 8 meV per Sr atom) and grey As."], "structure": {"cell": {"a": 7.14, "b": 3.842, "c": 11.178}, "sites": [["Sr", "4c", 0.1885, 0.25, 0.124], ["As", "4c", 0.1404, 0.25, 0.4129], ["As", "4c", 0.1672, 0.25, 0.835]], "relaxed_in": "r²SCAN+rVV10", "before_relaxation": {"source": "a calculated one from the Alexandria database", "space_group": "Pnma", "cell": {"a": 7.17, "b": 3.921, "c": 11.25}, "sites": [["Sr", "4c", 0.1802, 0.25, 0.1259], ["As", "4c", 0.1341, 0.25, 0.4175], ["As", "4c", 0.1757, 0.25, 0.8372]]}}, "values": {"formation_energy_eV_per_atom": -0.915, "energy_above_hull_meV_per_atom": 26, "cohesive_energy_eV_per_atom": 3.6, "band_gap_eV": 0.0, "states_at_fermi_level_per_eV_per_atom": 0.11, "unenhanced_sommerfeld_coefficient_mJ_per_K2_per_mol_of_atoms": 0.26, "density_g_per_cm3": 5.14, "volume_Å3_per_atom": 25.55, "magnetic_order": "none", "dimensions_of_bonding": 3, "is_polar": false, "nearest_neighbours_Å": {"As–As": 2.52, "Sr–As": 3.21}, "neighbours": {"Sr": "9 As at 3.21 to 3.28 Å [1 more As at 3.94 Å]", "As1": "2 As at 2.52 Å (100° apart) and 4 Sr (2 at 3.25 and 2 at 3.28 Å)", "As2": "2 As at 2.52 Å (100° apart) and 5 Sr (2 at 3.21, 2 at 3.22 and 1 at 3.23 Å)"}, "shortest_distances_of_other_pairs_Å": {"Sr–Sr": 3.84}, "lowest_mixture_of_other_formulas": [{"formula": "SrAs3", "space_group": "C2/m", "share_of_atoms": 0.533, "formation_energy_eV_per_atom": -0.746, "structure_is_from": "the Materials Project"}, {"formula": "Sr3As4", "space_group": "Fdd2", "share_of_atoms": 0.467, "formation_energy_eV_per_atom": -1.163, "structure_is_from": "the Materials Project"}], "energy_above_that_mixture_meV_per_atom": 26}, "notes_on_the_results": {"notes": ["DFT reaches this structure both by itself and after a learned potential has taken the relaxation's first steps. No distortion of lower symmetry was looked for, except any that an order of spins or orbitals brings, so the crystal may be unstable against one.", "Through its 9 As, Sr shares faces with 4 Sr, edges with 8 Sr, and corners with 4 Sr.", "Another structure of this formula, one built by analogy with a form of SrSb₂, in space group P2_1/m, is level with the crystal, and has nearly the same volume.", "No moments survive from a start with parallel spins.", "It has no gap, as the valence and conduction bands overlap, by at least 0.23 eV."], "on_the_method": {"known_error": "On compounds with a large volume per atom in our tests, it missed measured formation enthalpies by 0.06 eV per atom and volumes by 1.7% on average. Its competing phases and elements may have used any of our builds. Put on one zero, their energies agreed within 0.13 meV per atom in nine of ten, but about one magnetic run in fifty ended in another state."}}, "run_times": {"relaxation_and_ground_state": ["The learned potential PET-MAD, first guess at the structure, which DFT may not use (12 atoms): 9 s on 4 vCPUs (AMD EPYC).", "r²SCAN+rVV10 single point, 3 runs (12 atoms): from 11 s (120 k-points, light settings) to 15 s (30 k-points, spin-polarised) on 4 vCPUs (AMD EPYC), summing to 39 s.", "r²SCAN+rVV10 single point, 2 runs (12 atoms): 10 s (270 k-points) and 11 s (120 k-points, spin-polarised, light settings) on 16 vCPUs (AMD EPYC).", "r²SCAN+rVV10 relaxation, 2 runs (12 atoms, 7 steps): 8 s (48 k-points) and 18 s (120 k-points) on 16 vCPUs.", "r²SCAN+rVV10 single point with band energies, 4 runs (12 atoms, 150 k-points): from 6 s (bands at 20 k-points) to 21 s (bands at 452 k-points) on 16 vCPUs, summing to 47 s.", "Together these used 28 vCPU-minutes."]}}